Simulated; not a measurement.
{"formula": "Na4LiBr5", "space_group": "R-3m", "property": "effective masses", "method": {"name": "r²SCAN+rVV10 without spin–orbit coupling or phonons, as the bare bands' conductivity masses, averaged over each edge's carriers at 300 K", "program": "The DFT code and BoltzTraP2 26.3.1", "known_error": "We have no test on bands as narrow as its holes', whose masses depend strongly on the functional, and whose real carriers often hop as small polarons, while in our tests the electrons' masses of 12 semiconductors were 8% off HSE06's."}, "notes": ["A carrier's mass is the harmonic mean over directions.", "The distance to the next band is the least at one k-point, among the states within 0.1 eV of the edge.", "The remaining notes are on the crystal's structure and ground state.", "The gap of a halide in r²SCAN+rVV10 is typically 25 to 35% too narrow, by our tests."], "caution": "Some of these results are doubtful; see the notes after them.", "values": {"electron_mass_mₑ": 0.34, "electron_density_of_states_mass_mₑ": 0.33, "effective_density_of_conduction_states_at_300_K_per_cm3": 4.9e+18, "conduction_bottom_at": "Γ", "distance_to_the_next_conduction_band_eV": 0.66, "hole_mass_mₑ": 3.3, "hole_masses_by_direction_mₑ": {"in the ab plane": 3.3, "along c": 3.3}, "hole_density_of_states_mass_mₑ": 7.4, "effective_density_of_valence_states_at_300_K_per_cm3": 5.1e+20, "valence_top_at": "Γ", "distance_to_the_next_valence_band_eV": 0.0}, "structure": {"cell": {"a": 4.1, "c": 50.563}, "sites": [["Na", "6c", 0, 0, 0.2009], ["Na", "6c", 0, 0, 0.3974], ["Li", "3a", 0, 0, 0], ["Br", "3b", 0, 0, 0.5], ["Br", "6c", 0, 0, 0.0983], ["Br", "6c", 0, 0, 0.3036]], "relaxed_in": "r²SCAN+rVV10", "starting_structure": "a calculated one from the Alexandria database"}, "ground_state": {"method": "r²SCAN+rVV10", "program": "dft", "energy_above_hull_meV_per_atom": 7, "magnetic_order": "none"}, "notes_on_the_results": {"notes": ["Three bands meet at the valence top, to within 5 meV.", "A check of the slopes at some points suggests that the interpolation makes the holes about 9% too heavy."]}, "run_times": {"this_property": ["r²SCAN+rVV10 single point with band energies, 2 runs (10 atoms, 49 k-points): 8 s (bands at 1 k-point) and 19 s (bands at 28 k-points) on 4 vCPUs (Intel Xeon).", "r²SCAN+rVV10 single point with band energies, 5 runs (10 atoms, 49 k-points): from 6 s (bands at 223 k-points) to 13 s (bands at 320 k-points) on 16 vCPUs, summing to 44 s.", "BoltzTraP2, band interpolation and Boltzmann transport (10 atoms, 14 bands, 602 irreducible k-points): 22 s on 4 vCPUs (AMD EPYC).", "Together these used 15 vCPU-minutes."]}}